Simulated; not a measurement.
{"formula": "V4CrRu3", "space_group": "Pmmm", "property": "optical response and colour of a metal", "method": {"name": "r²SCAN", "program": "dft", "known_error": "In our tests on 21 metals, its reflectance near 633 nm missed the measured one by 4 percentage points in the median, but by 19 to 28 in copper, TiN and AuAl₂, and in an earlier test by 38 in VN."}, "notes": ["The spectrum is that of independent particles, without local fields or spin–orbit coupling. The free electrons' damping isn't calculated, but taken as 0.1 eV. The transitions between bands are smeared by 0.1 eV, and their lifetimes, which would smooth peaks and dips, are left out.", "A reflectance is a flat surface's at normal incidence, and the colour is that of its mirror reflection in daylight. They and ε are means over polarisations. The film is free-standing and has that mean ε, and the sunlight is AM1.5G. The sphere is far smaller than the wavelength, and a value for a range is a mean over photon energy.", "These are the figures of the magnetic order that is given, and can change much with that order. The plasma energy and colour can be far off if the moments are false.", "The lowest plasmon is taken as the first energy at which ε₁ rises through zero with an ε₂ under 2, or under 5 if that zero is sharp. The strongest peak of energy loss can lie far higher. Over 8 eV ε₁ often grazes zero, so the plasmon can be many eV wide, and another zero could have counted. Its energy hasn't been tested against measurement.", "The remaining notes are on the crystal's structure and ground state.", "r²SCAN puts the magnetic metals Cr, Fe and Co too low in energy beside many of their compounds, so one that has been made can seem unstable, most of all where that element is among its competing phases.", "r²SCAN can give a metal moments that are too large, or that the real one lacks, and can choose the wrong order."], "values": {"unscreened_plasma_energy_of_free_electrons_eV": 4.95, "least_unscreened_plasma_energy_over_polarisations_eV": 4.38, "polarisation_of_plasmon_and_onset": "along a", "lowest_plasmon_eV": 10.72, "interband_onset_eV": null, "reflectance_percent": {"450 nm": 63, "550 nm": 62, "633 nm": 59, "650 nm": 58}, "permittivity_at_633_nm": {"ε1": 17, "ε2": 36}, "interband_ε2": {"0.5 eV": 62, "0.75 eV": 41, "1 eV": 30, "1.25 eV": 30, "1.5 eV": 29, "2 eV": 37, "3 eV": 33, "5 eV": 12}, "colour_CIELAB": {"L*": 83, "a*": -2, "b*": -1, "C*": 2}, "sunlight_absorbed_by_an_opaque_piece_percent": 38, "daylight_through_a_10_nm_film_percent": 9, "width_of_hyperbolic_range_eV": 0.0, "absorption_of_a_small_sphere_in_water_um2_per_um3": {"400 to 700 nm": 6.7, "700 to 1350 nm": 3.9}, "mean_interband_ε2_from_800_to_2500_nm": 36}, "structure": {"cell": {"a": 2.972, "b": 4.218, "c": 8.427}, "sites": [["V", "1a", 0, 0, 0], ["V", "1c", 0, 0, 0.5], ["V", "2r", 0, 0.5, 0.2409], ["Cr", "1f", 0.5, 0.5, 0], ["Ru", "1h", 0.5, 0.5, 0.5], ["Ru", "2s", 0.5, 0, 0.252]], "relaxed_in": "r²SCAN", "starting_structure": "a calculated one from the Alexandria database"}, "ground_state": {"method": "r²SCAN", "program": "dft", "energy_above_hull_meV_per_atom": 11, "magnetic_order": "ferrimagnetic"}, "notes_on_the_results": {"notes": ["The free electrons' plasma energy is 4.95 eV (5.4 along a, 5.1 along b and 4.4 along c). The plasmon is given for light polarised along a, where the crystal conducts best. That polarisation's ε₁ first rises through zero at 1.05 eV, but with an ε₂ of 31 that is too damped to count as a plasmon. The lowest zero that is sharp, or has little loss, is the plasmon at 10.72 eV.", "Up to 8 eV, the mean ε₂ of the transitions between bands has a local peak of 41 at 2.3 eV. For light polarised along a, the ε₂ of the transitions between bands is already over 1 at 0.3 eV, the lowest energy that is looked at, so no onset is given. A clear window, in which it stays under 1 just above the plasmon, is looked for only where the plasmon lies under 5 eV.", "The absorption of a small sphere of it in water has no strong, clear peak between 0.5 and 5 eV, but rises to 34 μm² per μm³ by 5 eV. The sphere's plasmon needs ε₁ near −3.5 and a small ε₂.", "From 2.56 eV to 2.69 eV, ε₁ is negative for one polarisation and positive for another, and that is the widest of several such stretches. But to count as hyperbolic it has to be larger in size than ε₂ in both, and no such range is 0.05 eV wide. Within that stretch it comes nearest at 2.63 eV, where ε is 1.1 + 38i along a, −1.0 + 37i along b and −0.14 + 35i along c."]}, "run_times": {"this_property": ["r²SCAN single point with independent-particle optics (8 atoms, 840 k-points, 420-point k-mesh for the optics, 136 bands, k·p interpolation between the k-points, spin-polarised): 64 s on 16 vCPUs (AMD EPYC)."]}}